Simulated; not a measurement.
{"formula": "Rb5OIBr2", "space_group": "Immm", "property": "electric field gradients and quadrupole couplings", "method": {"name": "r²SCAN+rVV10", "program": "dft", "known_error": "In our tests on 74 crystals, 83 quadrupole couplings of various elements lay typically 10% from the measured ones, and within 25% four times in five, though small ones can be far off."}, "notes": ["The gradients are for atoms at rest. Vzz is the tensor's principal value of largest size. A coupling is the size of eQVzz/h, for the isotope's tabulated quadrupole moment Q (Stone, IAEA, INDC(NDS)-0833, 2021). A site's number counts its element's sites in the structure's order.", "Spin–orbit coupling is left out, which can move the gradients at and beside I. In our tests it moved some heavy elements' by next to nothing, and Bi's in Bi₂Se₃ by over half.", "The remaining notes are on the crystal's structure and ground state.", "The gap in r²SCAN+rVV10 is typically 20 to 30% too narrow, by our tests."], "caution": "Some of these results are doubtful; see the notes after them.", "values": {"sites": {"Rb1": {"Vzz_1e21_V_per_m2": -19.0, "asymmetry": 0.33, "isotope": "87Rb", "quadrupole_coupling_size_MHz": 61.3, "highest_NQR_line_MHz": 31.2}, "Rb2": {"Vzz_1e21_V_per_m2": -9.39, "asymmetry": 0.22, "isotope": "87Rb", "quadrupole_coupling_size_MHz": 30.3, "highest_NQR_line_MHz": 15.3}, "O": {"Vzz_1e21_V_per_m2": -1.7, "asymmetry": 0.51, "isotope": "17O", "quadrupole_coupling_size_MHz": 1.05, "highest_NQR_line_MHz": 0.302}, "I": {"Vzz_1e21_V_per_m2": 3.63, "asymmetry": 0.32, "isotope": "127I", "quadrupole_coupling_size_MHz": 60.4, "highest_NQR_line_MHz": 17.8}, "Br": {"Vzz_1e21_V_per_m2": -1.45, "asymmetry": 0.88, "Vzz_axis": "along c (towards a neighbouring Rb)", "isotope": "79Br", "quadrupole_coupling_size_MHz": 10.8, "highest_NQR_line_MHz": 6.05}}}, "structure": {"cell": {"a": 5.365, "b": 7.845, "c": 16.227}, "sites": [["Rb", "2a", 0, 0, 0], ["Rb", "8l", 0, 0.2652, 0.3777], ["O", "2b", 0, 0.5, 0.5], ["I", "2d", 0.5, 0, 0.5], ["Br", "4i", 0, 0, 0.2085]], "relaxed_in": "r²SCAN+rVV10", "starting_structure": "a calculated one from the Alexandria database"}, "ground_state": {"method": "r²SCAN+rVV10", "program": "dft", "energy_above_hull_meV_per_atom": 14, "magnetic_order": "none"}, "notes_on_the_results": {"notes": ["By Löwdin's projections, Br's p orbital along the axis of Vzz holds 1.93 electrons, and the two across it 1.93 each on average. These counts move charge from anions to cations, so they compare only between sites with like neighbours, and to about 0.03 electron. In our tests an imbalance of under 0.2 electron followed the gradient poorly.", "Where the asymmetry is near 1, Vzz's sign and axis say little."]}, "run_times": {"this_property": ["r²SCAN+rVV10 single point with electric field gradients (9 atoms, 135 k-points): 13 s on 4 vCPUs (AMD EPYC).", "r²SCAN+rVV10 single point (9 atoms, 135 k-points): 17 s on 4 vCPUs (AMD EPYC).", "Together these used 2.0 vCPU-minutes."]}}